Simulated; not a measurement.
{"material": "amorphous SiO₂/largely crystalline HfO₂ with an oxide layer of 50% Ge and 50% Ho", "family": "dipole layers between amorphous silica and largely crystalline hafnia", "design": {"dopant": "Ho", "codopant": "Ge", "share": 50}, "added_cations_1e14_per_cm2": {"Ge": 3.63, "Ho": 3.63}, "method": "Learned potentials made this structure. NEP89 quenched the two films, and PET-MAD relaxed them, and then, with every mass set to 25 u, melted the middle of the stack at 5000 K, held it at 3200 K for 4.5 ps, cooled it to 1400 K in 9 ps and then to 100 K, and relaxed it. r²SCAN in our DFT code at 500 eV (PAW, Γ point, dipole correction) then relaxed it for up to 12 steps, towards 0.12 eV/Å. Atoms tagged 0 stayed where the potentials put them, and those tagged 2 moved as one body. The undoped stacks' and crystalline oxides' values were calculated beforehand in our DFT code, with the same PAW files. A threshold shift is the vacuum step of a blank, which is the same stack with a layer of HfO₂, less this stack's. The learned potential is poor for open 4f shells, so it melted Y in place of Ho, and only the DFT relaxation tells the two apart. There Ho is trivalent, with its 4f electrons held in the core, so their levels are left out of the gap.", "check_against_measurements": "This method missed its check: for six elements, differences between mean shifts were 0.32 V off, where 0.25 was allowed and predicting no change gives 0.44. That supports a large change's direction, and not its size. The other quantities are unchecked. No measured shift was compared for Ge. No measured shift was compared for Ho.", "limits": "There is no silicon channel, gate metal or fixed charge, and the layer was put at the interface by hand. The potentials have no explicit long-range electrostatics. PET-MAD's energies favour large dipoles more than r²SCAN's do, so it probably exaggerates differences between layers. The slab's free faces can set its gap. The melt's height is fixed by an assumed volume for each oxide, which the added thickness mostly repeats.", "note": "This is one small glass. Its step scatters from glass to glass by 0.6 to 1.2 V, depending on the layer, so only the mean of many is a prediction. A state's shares are as our DFT code divides it among the atoms, and another division would give other shares.", "caution": "Some of these results are doubtful; see the notes after them.", "zero_of_the_shifts": "The blank only adds HfO₂ to HfO₂, which should shift nothing, yet its vacuum step lies 0.26 ± 0.05 V from that of the stack with no layer, for an unknown cause. So the zero of these shifts is unsure by about that much, and those from the blank were mostly more negative than the measured ones. This layer's mean shift is negative from the blank and positive from the stack with no layer, so the calculation doesn't show which way it moves a threshold.", "threshold_shift_of_all_cells_V": {"mean": -0.225, "standard_error": 0.069, "cells": 126, "mean_from_the_stack_with_no_layer": 0.033}, "r2SCAN": {"vacuum_step_hafnia_less_silica_eV": -1.57, "slab_gap_eV": 4.088, "highest_filled_state_shares": {"Si": 0.0, "O": 0.94, "Hf": 0.05, "Ho": 0.0, "Ge": 0.0}, "lowest_empty_state_shares": {"Si": 0.01, "O": 0.53, "Hf": 0.24, "Ho": 0.01, "Ge": 0.22}, "threshold_shift_V": 0.042, "largest_force_left_eV_per_angstrom": 0.443, "dopants": {"Ge": {"effective_coordination_number": 4.32, "oxygen_bond_angstrom": 1.799, "share_of_its_oxygens_on_Si": 0.47, "share_of_its_oxygens_on_Hf": 0.41}, "Ho": {"effective_coordination_number": 5.41, "oxygen_bond_angstrom": 2.232, "share_of_its_oxygens_on_Si": 0.56, "share_of_its_oxygens_on_Hf": 0.44}}, "Si_O_Si_bridges": 40, "oxygens_on_one_Si": 16, "O_O_bonds": 0}, "structure_from_the_learned_potentials": {"cell_angstrom": [10.5, 10.5, 29.0], "elements": "Si O O O O O O O O O Si O Si O O Si Si Si O O O O Si O O O O O Si O O Si O O O Si Si O O O O O O O O Si O Si O O Si Si Si O Si Si Si Si O O Si O O Si O O O Si O O Si O O O Hf Hf Hf O O Hf Hf O O O O Hf O O O Hf O O Hf O O O Hf O O Hf Hf Hf O Hf O O O O Hf O Hf O O O Hf Hf O O O O Hf O Hf O Hf O O O O Hf O O O O O O O Hf O O O O Hf Hf Ho O Ho Ge O O Ho O Ho O Ge O O O O O O Ge O Ge O O", "tags": "1011111110001011000010010010010011111100010010001011111110001100110001112112111111112222111212121212212112212222211121222121221212221121112112221111111111111111111111", "positions_angstrom": [[5.815, 7.14, 13.716], [1.604, 3.578, 8.486], [8.885, 1.664, 9.56], [0.205, 2.915, 10.807], [9.395, 7.789, 11.481], [8.442, 9.614, 9.635], [0.773, 1.804, 15.23], [5.924, 4.689, 10.036], [5.291, 9.028, 10.397], [5.848, 6.997, 8.849], [1.526, 3.075, 6.953], [8.261, 9.441, 5.222], [9.385, 6.274, 10.745], [1.726, 1.472, 6.888], [4.396, 0.253, 13.373], [3.889, 9.26, 13.57], [8.939, 3.014, 5.868], [4.393, 4.19, 6.895], [9.164, 0.213, 7.345], [5.529, 4.785, 5.837], [2.804, 1.964, 12.287], [5.599, 0.946, 6.05], [9.341, 0.075, 5.727], [5.125, 8.494, 14.32], [7.541, 5.536, 7.406], [2.897, 3.779, 6.289], [2.398, 4.267, 10.932], [0.413, 10.182, 5.465], [8.28, 0.438, 8.665], [3.565, 8.372, 12.266], [4.138, 5.215, 8.128], [7.196, 8.347, 5.854], [0.19, 5.461, 10.125], [10.13, 4.013, 15.056], [0.892, 0.84, 9.418], [10.258, 1.419, 10.409], [1.485, 9.842, 9.257], [9.23, 6.661, 16.142], [1.435, 9.415, 7.705], [3.192, 10.084, 5.817], [8.231, 4.339, 5.165], [9.94, 0.161, 11.453], [5.116, 2.912, 7.591], [6.744, 0.899, 8.38], [8.456, 6.629, 9.489], [7.1, 5.345, 5.847], [7.702, 2.66, 6.892], [7.386, 6.855, 8.35], [2.909, 9.843, 9.974], [7.171, 6.848, 5.166], [1.088, 4.077, 10.011], [4.954, 5.754, 9.388], [2.946, 3.604, 12.321], [7.242, 6.996, 14.431], [4.456, 10.222, 9.684], [9.635, 9.201, 10.698], [9.775, 2.439, 15.328], [1.708, 10.411, 6.449], [7.702, 8.119, 7.383], [9.097, 1.572, 5.076], [7.071, 2.518, 14.271], [2.408, 4.276, 13.658], [4.488, 10.1, 8.046], [6.295, 1.896, 7.189], [0.51, 8.787, 9.952], [6.414, 1.928, 12.834], [5.653, 8.899, 5.872], [4.717, 10.113, 6.437], [10.487, 3.394, 6.379], [8.69, 5.333, 11.859], [4.663, 7.786, 11.214], [3.973, 6.58, 10.408], [4.671, 5.919, 23.924], [3.876, 4.835, 16.76], [3.029, 7.78, 19.867], [6.11, 9.422, 22.397], [2.518, 0.761, 19.824], [8.842, 2.509, 19.893], [6.66, 9.446, 20.226], [7.488, 7.247, 16.493], [5.137, 5.663, 18.302], [8.575, 1.857, 14.397], [7.201, 8.727, 17.8], [9.399, 4.446, 18.546], [2.229, 5.921, 23.872], [0.86, 2.422, 22.392], [9.922, 9.421, 23.923], [4.995, 0.672, 22.106], [6.175, 5.798, 20.292], [5.401, 9.604, 18.35], [9.382, 0.168, 18.934], [10.244, 7.672, 22.109], [10.29, 2.355, 18.52], [4.996, 7.67, 22.11], [2.333, 6.659, 15.662], [10.245, 4.172, 22.108], [0.299, 9.233, 18.41], [2.229, 2.422, 23.865], [1.325, 3.709, 18.012], [8.776, 4.17, 23.5], [6.113, 2.421, 22.402], [5.04, 2.195, 17.202], [9.922, 5.921, 23.923], [7.381, 7.482, 19.728], [6.348, 0.902, 18.313], [4.995, 4.17, 22.109], [2.271, 0.669, 21.91], [3.325, 2.33, 16.188], [0.861, 5.922, 22.397], [2.23, 9.425, 23.87], [3.523, 4.169, 23.498], [7.48, 2.424, 23.879], [7.523, 4.167, 21.916], [7.222, 6.104, 18.13], [7.53, 4.137, 19.748], [2.371, 4.003, 19.666], [7.523, 0.676, 21.917], [4.266, 0.105, 17.085], [7.522, 7.671, 21.916], [4.67, 9.42, 23.921], [3.523, 0.669, 23.495], [0.99, 5.772, 20.162], [6.11, 5.92, 22.399], [0.683, 9.138, 16.329], [3.524, 7.67, 23.499], [7.48, 9.424, 23.87], [5.29, 6.949, 16.587], [2.273, 4.173, 21.911], [9.526, 7.638, 18.888], [8.775, 7.67, 23.5], [9.924, 2.42, 23.921], [10.244, 0.67, 22.105], [8.63, 5.916, 20.443], [3.583, 2.4, 19.225], [4.671, 2.418, 23.924], [6.444, 2.457, 20.393], [4.765, 5.934, 14.081], [7.659, 0.842, 19.839], [7.48, 5.922, 23.872], [1.128, 2.376, 20.286], [0.284, 7.318, 13.917], [2.273, 7.671, 21.915], [0.86, 9.421, 22.396], [8.776, 0.671, 23.5], [9.216, 5.765, 14.121], [1.221, 9.485, 20.26], [2.271, 0.455, 16.035], [4.595, 1.611, 12.219], [3.499, 5.686, 19.53], [9.304, 2.201, 16.86], [6.808, 4.022, 11.781], [4.621, 3.52, 12.224], [1.875, 3.88, 15.684], [6.162, 2.272, 15.586], [9.967, 5.925, 19.307], [1.933, 7.944, 18.34], [3.846, 9.742, 19.768], [2.552, 9.231, 14.525], [5.986, 3.82, 18.247], [4.859, 1.076, 10.516], [7.338, 4.097, 13.943], [4.017, 6.177, 15.633], [5.006, 7.671, 19.059], [1.268, 7.996, 15.098], [5.913, 7.151, 12.101], [1.356, 0.666, 18.14]]}, "structure_after_r2SCAN": {"cell_angstrom": [10.5, 10.5, 29.0], "elements": "Si O O O O O O O O O Si O Si O O Si Si Si O O O O Si O O O O O Si O O Si O O O Si Si O O O O O O O O Si O Si O O Si Si Si O Si Si Si Si O O Si O O Si O O O Si O O Si O O O Hf Hf Hf O O Hf Hf O O O O Hf O O O Hf O O Hf O O O Hf O O Hf Hf Hf O Hf O O O O Hf O Hf O O O Hf Hf O O O O Hf O Hf O Hf O O O O Hf O O O O O O O Hf O O O O Hf Hf Ho O Ho Ge O O Ho O Ho O Ge O O O O O O Ge O Ge O O", "tags": "1011111110001011000010010010010011111100010010001011111110001100110001112112111111112222111212121212212112212222211121222121221212221121112112221111111111111111111111", "positions_angstrom": [[5.893, 6.975, 13.58], [1.604, 3.578, 8.486], [8.896, 1.652, 9.577], [0.237, 2.851, 10.827], [9.35, 7.735, 11.502], [8.408, 9.61, 9.636], [0.741, 1.174, 14.991], [6.012, 4.62, 9.957], [5.298, 9.01, 10.337], [5.848, 6.997, 8.849], [1.526, 3.075, 6.953], [8.261, 9.441, 5.222], [9.339, 6.222, 10.762], [1.726, 1.472, 6.888], [4.282, 0.029, 13.35], [3.876, 8.997, 13.544], [8.939, 3.014, 5.868], [4.393, 4.19, 6.895], [9.164, 0.213, 7.345], [5.529, 4.785, 5.837], [2.801, 1.959, 12.464], [5.599, 0.946, 6.05], [9.341, 0.075, 5.727], [5.118, 8.234, 14.297], [7.541, 5.536, 7.406], [2.897, 3.779, 6.289], [2.364, 4.243, 11.054], [0.413, 10.182, 5.465], [8.28, 0.438, 8.665], [3.614, 8.203, 12.182], [4.138, 5.215, 8.128], [7.196, 8.347, 5.854], [0.18, 5.413, 10.172], [10.185, 3.403, 14.774], [0.906, 0.781, 9.45], [10.266, 1.361, 10.427], [1.443, 9.763, 9.263], [9.074, 5.83, 16.082], [1.435, 9.415, 7.705], [3.192, 10.084, 5.817], [8.231, 4.339, 5.165], [9.921, 0.103, 11.455], [5.116, 2.912, 7.591], [6.744, 0.899, 8.38], [8.48, 6.622, 9.466], [7.1, 5.345, 5.847], [7.702, 2.66, 6.892], [7.386, 6.855, 8.35], [2.866, 9.671, 9.963], [7.171, 6.848, 5.166], [1.09, 4.044, 10.045], [5.015, 5.7, 9.369], [3.096, 3.569, 12.342], [7.297, 6.695, 14.302], [4.381, 10.143, 9.662], [9.576, 9.143, 10.703], [9.758, 1.843, 15.056], [1.708, 10.411, 6.449], [7.702, 8.119, 7.383], [9.097, 1.572, 5.076], [7.068, 2.059, 14.073], [2.802, 4.216, 13.839], [4.488, 10.1, 8.046], [6.295, 1.896, 7.189], [0.429, 8.725, 9.921], [6.349, 1.591, 12.643], [5.653, 8.899, 5.872], [4.717, 10.113, 6.437], [10.487, 3.394, 6.379], [8.599, 5.194, 11.776], [4.766, 7.727, 11.152], [4.064, 6.466, 10.436], [4.406, 5.156, 23.747], [3.653, 4.197, 16.416], [2.721, 6.92, 19.621], [5.845, 8.659, 22.22], [2.254, -0.023, 19.686], [8.553, 1.781, 19.655], [6.347, 8.672, 20.054], [7.32, 6.489, 16.365], [4.889, 4.926, 17.924], [8.54, 1.338, 14.104], [6.933, 7.934, 17.676], [9.209, 3.707, 18.384], [1.965, 5.158, 23.696], [0.595, 1.658, 22.215], [9.657, 8.658, 23.747], [4.73, -0.091, 21.929], [5.908, 5.099, 20.119], [5.132, 8.84, 18.194], [9.116, -0.542, 18.71], [9.979, 6.908, 21.932], [10.059, 1.634, 18.336], [4.732, 6.907, 21.934], [2.601, 6.435, 15.56], [9.981, 3.409, 21.931], [0.037, 8.514, 18.212], [1.965, 1.659, 23.688], [1.173, 2.936, 17.814], [8.511, 3.407, 23.324], [5.848, 1.658, 22.225], [5.018, 1.423, 16.933], [9.657, 5.158, 23.747], [7.167, 6.712, 19.572], [6.177, 0.133, 18.101], [4.731, 3.407, 21.933], [2.006, -0.094, 21.733], [3.242, 1.647, 16.087], [0.596, 5.159, 22.221], [1.965, 8.662, 23.694], [3.258, 3.406, 23.321], [7.216, 1.661, 23.703], [7.259, 3.404, 21.74], [6.994, 5.309, 18.008], [7.26, 3.422, 19.561], [2.166, 3.215, 19.525], [7.258, -0.086, 21.74], [4.097, -0.622, 16.879], [7.258, 6.908, 21.739], [4.406, 8.657, 23.744], [3.259, -0.094, 23.318], [0.762, 5.043, 20.003], [5.845, 5.157, 22.223], [0.578, 8.497, 16.157], [3.26, 6.906, 23.322], [7.215, 8.662, 23.694], [5.344, 5.908, 16.115], [2.009, 3.41, 21.734], [9.249, 6.914, 18.744], [8.51, 6.908, 23.323], [9.659, 1.657, 23.744], [9.979, -0.092, 21.929], [8.413, 5.15, 20.286], [3.329, 1.614, 19.221], [4.406, 1.656, 23.747], [6.185, 1.711, 20.205], [4.878, 5.702, 13.601], [7.415, 0.1, 19.669], [7.216, 5.159, 23.696], [0.831, 1.624, 20.109], [0.362, 6.605, 13.826], [2.008, 6.908, 21.738], [0.596, 8.658, 22.219], [8.511, -0.092, 23.323], [9.185, 5.226, 14.042], [0.9, 8.752, 20.076], [2.092, -0.182, 15.978], [4.531, 1.402, 12.222], [3.265, 4.868, 19.245], [9.249, 1.576, 16.571], [6.835, 3.758, 11.635], [4.699, 3.364, 12.104], [1.808, 3.162, 15.631], [6.147, 1.703, 15.353], [9.741, 5.201, 19.128], [1.523, 7.09, 18.195], [3.536, 8.927, 19.562], [2.447, 8.859, 14.347], [5.719, 3.05, 18.023], [4.668, 1.018, 10.486], [7.363, 3.647, 13.824], [3.91, 5.349, 15.028], [4.593, 6.891, 18.61], [1.334, 7.458, 14.92], [6.086, 7.255, 11.999], [1.115, -0.062, 17.987]]}, "notes_on_the_results": {"known_limit": "Where our DFT code holds a lanthanide's 4f shell in the core, it uses pslibrary's PAW files with an added f projector. That projector was set by agreement with VASP, so a repeat in VASP isn't wholly independent. "}, "run_times": ["melt and quench of 2 cells with the learned potential PET-MAD, 64 runs (166 atoms): 2,345 to 5,804 s each on 4 vCPUs (AMD EPYC, Intel Xeon).", "r²SCAN relaxation in our DFT code, 127 runs (166 atoms): 104 to 1,293 s each on 16 vCPUs (AMD EPYC, Intel Xeon).", "HSE06 single point in our DFT code, 4 runs (166 atoms): 643 to 992 s each on 16 vCPUs (AMD EPYC)."]}